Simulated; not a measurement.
{"step": "N2H4* + I* → NH2NH* + HI*", "face": "β-Mo₂N(001)", "about": "Part of a network of reactions for the thermal atomic layer deposition of Mo2N on itself. The slab was cut from the crystal at rev-vdW-DF2's lattice (a = 4.244, c = 7.987 Å), and is 10.3 Å thick, with its lowest 67% of atoms held and Mo and N outermost. In rev-vdW-DF2 it had the lowest surface energy of 12 endings with the film's own formula, of 8 low-index faces that aren't polar, each in its smallest cell. In rev-vdW-DF2's tests of this slab with Cl, CO and an adatom, a finer k-mesh than the energies' moved an energy of adsorption by up to 0.03 eV (1.3%), a wider cell (where the site was the same) by 0.01 eV (0.4%), and more held layers by 0.01 eV (0.6%), where the percentages are of those energies' mean size. In rev-vdW-DF2 3.5% of the bulk crystal's phonon modes are imaginary, down to 125i cm⁻¹, so it may distort, though this slab didn't. By that functional's static energies this ending would take up more N wherever the film is stable, so a lone fragment here binds to a face that would probably be partly covered. Vibrations are taken on a rigid slab, so by the reduced mass the stretch of a bond to one of its N, other than H's, can be a quarter or more too low. The film is taken to be this form of the crystal, though it may grow in another, or be amorphous.", "method": "Plane-wave PAW DFT in our DFT code. rev-vdW-DF2 made the structures and vibrations, from starts that learned potentials proposed, and r²SCAN+rVV10, optB88-vdW and RPBE are single points on those structures. optB88-vdW is close kin to rev-vdW-DF2, so their agreement shows little, and RPBE has no dispersion, so it binds large fragments too weakly. A star marks what is adsorbed. Each fragment is alone in its cell on a clean face, where a film that grows is crowded and rough. Energies are electronic, with no zero-point energy unless they say so. The slab is Mo72N36, with its lowest 72 atoms held, in a cell of 1.08 nm² by 27.5 Å, with a dipole correction. Its k-mesh is 2×2 shifted for structures and 3×3 shifted for energies, which are extrapolated from a Gaussian smearing of 0.2 eV. Each energy had a search for lower electronic states. rev-vdW-DF2's also tested for a magnet, and the other methods have spin only where it found one. Wavenumbers are with the slab held still, so by the reduced mass the stretch of a bond to one of its atoms is too low, by up to about half where that atom is much the lighter. Reactants and products are each at their lowest found, and apart, from runs that aren't among those timed here. Atoms count as bonded within 1.22 times the sum of their covalent radii plus 0.1 Å, and hollows of different stacking aren't told apart.", "search": "The learned potential PET-MAD began 18 scans and 40 guesses with the bonds half made, and refined the lowest, which it also tried at 24 other places. Another learned potential climbed from 32 copies of the lowest tops. DFT tried 4 of the lowest paths, and a lower one may exist. Moves between sites and conformers are taken to be faster than the step. One calculator jumped between all these structures, which is the likely cause of any warning on its trajectory's energy.", "known_errors": ["Against 15 barriers of small molecules on Ru, Rh, Ir and NiAl, derived from measurements (three are those of functionals that match molecular beams, one of them RPBE), the mean absolute error was 0.41 eV (46% of the mean size) in rev-vdW-DF2, 0.50 (55%) in r²SCAN+rVV10, 0.35 (39%) in optB88-vdW and 0.16 (18%) in RPBE. On average rev-vdW-DF2 put the 7 from the gas 0.56 eV (77%) too low, the 5 splittings on the surface 0.29 eV (31%) too low and the 3 recombinations 0.28 eV (22%) too high. In rev-vdW-DF2, 29 differences between them of over 0.2 eV (0.87 on average) were 58% off, and 86% had the right sign. So rev-vdW-DF2 missed our pass mark (0.2 eV and 25%, with differences under 50% off and 85% right in sign). RPBE met it. Trends between faces are barely tested. No measured case had a halogen, a precursor or a large ligand, or was on Mo or a silicide.", "A random 162 steps were searched again on PET-MAD alone, about three times as hard and from another seed. In rev-vdW-DF2 its top was over 0.1 eV lower (about 14% of a typical barrier) in 24, and that much higher in 11. Only 10 of the lower ones were converged saddles that lead to the products, and those were at most 0.5 eV lower.", "As a test of the program alone, VASP made r²SCAN+rVV10 single points on the same structures for 1099 steps of smaller fragments without spin. Its barriers differed from our DFT code's by a mean 0.004 eV (0.6% of their mean size), and by at most 0.03."], "outcome": "The top is a saddle that was converged on DFT's forces, with a negative curvature along its mode. DFT relaxations from its two sides gave the structures before and after it. Those could stop at 0.05 eV/Å, so either may be a shelf and no true minimum.", "top_above_the_reactants_eV": {"rev-vdW-DF2": 2.06, "r²SCAN+rVV10": 2.17, "optB88-vdW": 1.99, "RPBE": 1.86, "range": "0.31 eV, 15% of their mean size (0.18 eV without RPBE)"}, "reaction_energy_eV": {"rev-vdW-DF2": 1.69, "r²SCAN+rVV10": 1.84, "optB88-vdW": 1.67, "RPBE": 1.68, "range": "0.17 eV, 10% of their mean size (0.17 eV without RPBE)", "signs": "agree"}, "rates": {"about": "By transition-state theory, at kT/h over the highest in free energy of the top and the two sides, with no tunnelling, diffusion or count of equivalent paths. Where two fragments meet, a constant is per site, and is to be multiplied by both coverages. The adsorbate's atoms vibrate harmonically on a rigid slab, with imaginary modes and those under 50 cm⁻¹ raised to that, which understates the entropy of what is loosely bound.", "°C": [200, 300, 400], "forward": {"rev-vdW-DF2_zero_point_change_to_the_top_eV": -0.2, "rev-vdW-DF2_prefactor_over_the_top_at_300_°C_per_s": "7.8e+12", "log10_rate_constant_per_s": {"rev-vdW-DF2": [-6.9, -3.4, -0.9], "r²SCAN+rVV10": [-8.2, -4.4, -1.8], "optB88-vdW": [-6.2, -2.8, -0.4], "RPBE": [-4.8, -1.6, 0.6], "range": [3.4, 2.8, 2.4], "range_without_RPBE": [2.0, 1.6, 1.4]}}, "backward": {"rev-vdW-DF2_zero_point_change_to_the_top_eV": -0.01, "rev-vdW-DF2_prefactor_over_the_top_at_300_°C_per_s": "6.5e+12", "log10_rate_constant_per_s": {"rev-vdW-DF2": [9.0, 9.7, 10.2], "r²SCAN+rVV10": [9.3, 10.0, 10.4], "optB88-vdW": [9.4, 10.0, 10.5], "RPBE": [11.0, 11.4, 11.6], "range": [2.0, 1.7, 1.4], "range_without_RPBE": [0.4, 0.3, 0.3]}}}, "in_rev-vdW-DF2": {"apart": {"N2H4*": "N to 1 Mo (×2)", "I*": "I to 4 Mo", "HI*": "I to 2 Mo", "NH2NH*": "N to 2 Mo; N to 1 Mo"}, "along_the_path": {"before": {"eV_against_the_top_on_the_structures_mesh": -1.89, "parting_N1–H2_Å": 1.03, "forming_H2–I7_Å": 3.11, "bonded": "N to 1 Mo (×2); I to 2 Mo"}, "top": {"eV_against_the_top_on_the_structures_mesh": 0.0, "parting_N1–H2_Å": 2.57, "forming_H2–I7_Å": 1.68, "bonded": "N to 1 Mo (×2); I to 1 Mo"}, "after": {"eV_against_the_top_on_the_structures_mesh": -0.08, "parting_N1–H2_Å": 4.6, "forming_H2–I7_Å": 1.81, "bonded": "N to 1 Mo (×2); I to 3 Mo"}}, "at_the_top": {"bonds_to_the_slab_Å": {"N1–Mo(s)": [2.08], "N4–Mo(s)": [2.28], "I7–Mo(s)": [2.86]}, "own_bonds_Å": {"N1–H3": 1.03, "N1–N4": 1.46, "N4–H5": 1.03, "N4–H6": 1.03, "H2–I7": 1.68}, "bader_charge_e": -0.46, "bader_charges_e": {"N1": -0.77, "H2": -0.05, "H3": 0.33, "N4": -0.72, "H5": 0.37, "H6": 0.36, "I7": 0.01}, "work_function_eV": {"clean": 4.15, "with_it": 3.5}, "d_band_centre_of_the_bonded_atoms_when_clean_eV": -0.28, "largest_move_of_a_slab_atom_Å": 0.12, "wavenumbers_cm-1": "74i 35 88 101 143 168 228 369 381 442 493 533 884 1093 1160 1355 1539 1796 3283 3342 3367", "structure_Å": "N1 0.00 0.00 1.72; H2 0.78 -2.15 2.90; H3 -0.84 -0.25 2.24; N4 0.20 1.44 1.83; H5 1.04 1.62 2.39; H6 -0.59 1.89 2.30; I7 0.34 -3.74 2.57; Mo(s) 0.38 -0.70 -0.20; Mo(s) 0.42 2.18 -0.31; Mo(s) 0.42 -3.76 -0.29"}}, "run_times": ["a search for a fragment's poses with the learned potential PET-MAD (114 atoms): 225 s on 16 vCPUs (AMD EPYC).", "a search for a step's saddles with the learned potential PET-MAD (115 atoms): 2,892 s on 16 vCPUs (Intel Xeon).", "rev-vdW-DF2 search for a saddle and its ends in our DFT code, with the learned potential PET-MAD choosing the steps, 2 runs (115 atoms): 1,527 to 1,603 s each on 16 vCPUs (AMD EPYC, Intel Xeon).", "rev-vdW-DF2 relaxation of a slab in our DFT code (108 atoms): 56 s on 16 vCPUs (AMD EPYC).", "rev-vdW-DF2 single point on a slab in our DFT code, with a search for lower electronic states, 3 runs (108 to 115 atoms): 31 to 1,487 s each on 16 vCPUs (AMD EPYC, Intel Xeon).", "r²SCAN+rVV10 single point on a slab in our DFT code, with a search for lower electronic states, 2 runs (108 to 115 atoms): 227 to 442 s each on 16 vCPUs (AMD EPYC, Intel Xeon).", "optB88-vdW single point on a slab in our DFT code, with a search for lower electronic states, 2 runs (108 to 115 atoms): 95 to 157 s each on 16 vCPUs (Intel Xeon).", "RPBE single point on a slab in our DFT code, with a search for lower electronic states, 2 runs (108 to 115 atoms): 122 to 143 s each on 16 vCPUs (Intel Xeon).", "searches for saddles and their ends with a learned potential, and not DFT (115 atoms): 16 s on one shared H100.", "rev-vdW-DF2 force constants of an adsorbate by finite differences in our DFT code, 2 runs (115 atoms): 584 to 1,701 s each on 16 vCPUs (Intel Xeon)."]}